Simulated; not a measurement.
{"formula": "RbNa2Au3P2", "space_group": "R-3m", "property": "spin–orbit splittings at the band edges", "method": {"name": "r²SCAN with spin–orbit coupling", "program": "dft", "known_error": "In our tests on 11 semiconductors with no atom heavier than tellurium, r²SCAN's split-off energies were typically 5% under the measured ones (in Carrier and Wei, arXiv:cond-mat/0403409), while its gaps are usually too narrow, and its spin splittings have had only one test against measurement (Sakano et al., arXiv:1205.3005)."}, "notes": ["The bands, and so the gap, were made self-consistent with spin–orbit coupling, with no atom moved.", "The crystal has an inversion, which with time reversal keeps every level twofold, so no band's spins are split.", "Coordinates of k are in the reciprocal axes of the conventional cell.", "The remaining notes are on the crystal's structure and ground state.", "With spin–orbit coupling a gap in r²SCAN is usually too narrow, so it needn't be nearer the real one than the gap without."], "values": {"r²SCAN_gap_without_the_coupling_eV": 0.62, "r²SCAN_gap_with_the_coupling_eV": 0.47, "valence_top_at": "zone-boundary point k = (0, 0, 1.5)", "conduction_bottom_at": "zone-boundary point k = (0, 0.5, 1)", "valence_spin_splitting_meV": 0, "valence_spin_splitting_coefficient_α_eV_Å": 0, "conduction_spin_splitting_meV": 0, "conduction_spin_splitting_coefficient_α_eV_Å": 0}, "structure": {"cell": {"a": 5.898, "c": 19.034}, "sites": [["Rb", "3a", 0, 0, 0], ["Na", "6c", 0, 0, 0.4125], ["Au", "9d", 0.5, 0, 0.5], ["P", "6c", 0, 0, 0.2567]], "relaxed_in": "r²SCAN", "starting_structure": "a guess, made by putting other elements into another crystal's structure, and relaxing or resizing it with learned potentials"}, "ground_state": {"method": "r²SCAN", "program": "dft", "energy_above_hull_meV_per_atom": 13, "magnetic_order": "none"}, "notes_on_the_results": {"notes": ["Without the coupling, neither edge is a threefold level that lies clear of the other bands, so no split-off energy is given.", "The remaining notes are on the crystal's structure and ground state.", "At its size, the gap in r²SCAN is typically 20 to 40% too narrow, by our tests, and can be under half the real one."]}, "run_times": {"this_property": ["r²SCAN+SOC single point with band energies (8 atoms, 108 k-points, with a search for the band edges over many further k-points): 10 s on 16 vCPUs (Intel Xeon)."]}}